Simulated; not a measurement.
{"formula": "Rb2CdZn2S4", "space_group": "C2/m", "property": "Bader charges", "method": {"name": "r²SCAN+rVV10, with Bader's analysis of the density", "program": "our DFT code", "known_error": "In our tests on over 100 crystals, our DFT code's and VASP's mean charges of an element differed by 0.01 e in the median, and by about 0.3 e at most, in perchlorates, where our DFT code's match a calculation with all the electrons."}, "notes": ["A Bader charge is not an oxidation state: in a salt it's usually smaller, and in an alloy it also counts how the atoms share the space.", "Our own script averages the atoms' charges, and gives any maximum of the density on a bond between two like atoms of a non-metal or metalloid to those atoms.", "The remaining notes are on the crystal's structure and ground state.", "The gap in r²SCAN+rVV10 is typically 20 to 30% too narrow, by our tests."], "values": {"mean_charges_e": {"Rb": 0.81, "Cd": 0.97, "Zn": 0.92, "S": -1.11}, "mean_basin_volumes_Å3": {"Rb": 26.7, "Cd": 17.4, "Zn": 12.8, "S": 29.6}}, "structure": {"cell": {"a": 15.517, "b": 3.875, "c": 7.532, "beta": 108.5}, "sites": [["Rb", "4i", 0.1251, 0, 0.5331], ["Cd", "2a", 0, 0, 0], ["Zn", "4i", 0.3276, 0, 0.0156], ["S", "4i", 0.2119, 0, 0.1743], ["S", "4i", 0.4734, 0, 0.2176]], "relaxed_in": "r²SCAN+rVV10", "starting_structure": "a calculated one from the Alexandria database"}, "ground_state": {"method": "r²SCAN+rVV10", "program": "our DFT code", "energy_above_hull_meV_per_atom": 15, "magnetic_order": "none"}, "run_times": {"this_property": ["Our DFT code, r²SCAN+rVV10 single point with Bader charges (9 atoms, 200 k-points): 40 s on 4 vCPUs (Intel Xeon)."]}}